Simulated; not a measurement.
{"formula": "CsNbV2O8", "space_group": "P2_1/m", "property": "band gap under pressure", "method": {"name": "r²SCAN, from cells of slightly less and more volume with the shape and atoms relaxed, at 0 K", "program": "dft", "known_error": "In our tests of r²SCAN on nine mostly stiff crystals without moments, the gap's dE/d ln V was on average 1.0 eV from the measured one and its dE/dP 7 meV per GPa, though a soft crystal's error per GPa can be many times that."}, "notes": ["The remaining notes are on the crystal's structure and ground state.", "In a chromate or an alkali metal's vanadate, the gap in r²SCAN can be too wide, as four were by 15 to 23% in our tests."], "caution": "Some of these results are doubtful; see the notes after them.", "values": {"gap_slope_with_pressure_meV_per_GPa": null, "gap_slope_with_log_volume_eV": null, "least_direct_gap_slope_with_log_volume_eV": null, "hydrostatic_bulk_modulus_GPa": null}, "structure": {"cell": {"a": 9.089, "b": 5.639, "c": 16.676, "beta": 105.87}, "sites": [["Cs", "2e", 0.0836, 0.25, 0.1193], ["Cs", "2e", 0.8979, 0.25, 0.3906], ["Nb", "2e", 0.4229, 0.25, 0.3466], ["Nb", "2e", 0.5599, 0.25, 0.1512], ["V", "2e", 0.1868, 0.25, 0.7932], ["V", "2e", 0.3476, 0.25, 0.5549], ["V", "2e", 0.6682, 0.25, 0.9601], ["V", "2e", 0.8213, 0.25, 0.6602], ["O", "2e", 0.0245, 0.25, 0.7047], ["O", "2e", 0.1312, 0.25, 0.8766], ["O", "2e", 0.1656, 0.25, 0.5462], ["O", "2e", 0.3784, 0.25, 0.4583], ["O", "2e", 0.4582, 0.25, 0.2383], ["O", "2e", 0.6786, 0.25, 0.0643], ["O", "2e", 0.7918, 0.25, 0.561], ["O", "2e", 0.8409, 0.25, 0.9503], ["O", "4f", 0.2554, 0.0056, 0.3096], ["O", "4f", 0.2908, 0.5055, 0.789], ["O", "4f", 0.4261, 0.0041, 0.0886], ["O", "4f", 0.4268, 0.5017, 0.6128]], "relaxed_in": "r²SCAN", "starting_structure": "a calculated one from the Materials Project"}, "ground_state": {"method": "r²SCAN", "program": "dft", "energy_above_hull_meV_per_atom": 0, "band_gap_eV": 2.98, "magnetic_order": "none"}, "notes_on_the_results": {"notes": ["Under pressure the structure rearranges, with atoms moving by up to 0.12 Å, so the numbers that follow may be far off, and don't count as results. With 2% less and more volume (steps of 0.02 in ln V), and the shape and atoms relaxed, the pressure changes by +0.81 and −0.69 GPa, which is a bulk modulus of 37.6 GPa. Each 1% of volume changes a by 0.53%, b by 0.07% and c by 0.43%, and the angles too. The r²SCAN gap changes by +38 meV when squeezed and by −45 meV when stretched, so dE/d ln V is −2.08 eV and dE/dP is 55.4 meV per GPa. The least direct gap changes by +43 meV when squeezed and by −48 meV when stretched, so its dE/d ln V is −2.27 eV and its dE/dP is 60.4 meV per GPa.", "Its elastic constants didn't settle whether the structure is mechanically stable, and these results are for it with its symmetry kept."]}, "run_times": {"this_property": ["r²SCAN relaxation in a fixed cell, 7 runs (48 atoms, 60 k-points): from 79 s (5 steps) to 2.4 min (8 steps) on 16 vCPUs (Intel Xeon), summing to 13 min.", "r²SCAN single point with band energies, 3 runs (48 atoms, 12 k-points): from 19 s (bands at 28 k-points) to 28 s (bands at 35 k-points) on 16 vCPUs (Intel Xeon), summing to 70 s.", "Together these used 3.7 vCPU-hours."]}}